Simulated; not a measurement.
{"formula": "Sr3CaMn2O5S2", "space_group": "I-4m2", "property": "altermagnetism and spin splitting", "method": {"name": "r²SCAN", "program": "dft", "known_error": "Its classing of a given order agreed with a second analysis for all 137 antiferromagnets in our tests, so it is as sure as the calculated order and structure."}, "notes": ["The remaining notes are on the crystal's structure and ground state.", "r²SCAN can choose the wrong magnetic order, or give one to a crystal that really has none."], "caution": "The crystal's structure or ground state is in some doubt; see the notes after the results.", "structure": {"cell": {"a": 3.836, "c": 29.245}, "sites": [["Sr", "2a", 0, 0, 0], ["Sr", "4e", 0, 0, 0.1315], ["Ca", "2c", 0, 0.5, 0.25], ["Mn", "4e", 0, 0, 0.4326], ["O", "2b", 0, 0, 0.5], ["O", "4f", 0, 0.5, 0.0751], ["O", "4f", 0, 0.5, 0.575], ["S", "4e", 0, 0, 0.3148]], "relaxed_in": "r²SCAN", "starting_structure": "a calculated one from the Alexandria database"}, "values": {"is_altermagnet": false, "largest_spin_moment_within_a_sphere_μB": 3.05, "best_other_order_less_best_altermagnet_meV_per_magnetic_atom": -24}, "ground_state": {"method": "r²SCAN", "program": "dft", "energy_above_hull_meV_per_atom": 92, "magnetic_order": "antiferromagnetic"}, "notes_on_the_results": {"notes": ["In the calculated order, spins are opposed in all of the Mn–Mn pairs at 3.84 Å and in all at 3.94 Å. The real crystal's pattern can be another.", "It isn't an altermagnet, since a translation takes one spin's atoms to the other's, which makes the two spins' bands the same at every k-point. Of the orders that were searched, the best altermagnet lies 24 meV per Mn higher. That compares the best order of each sort on the structure and k-points of the search's rougher runs, and so leaves out what each gains by relaxing.", "The remaining notes are on the crystal's structure and ground state.", "Against the structure on which the magnetic orders were first compared, the lowest one's relaxation strains the crystal by up to 2.5%.", "Without a U, the gap in r²SCAN of a compound with moments on an open d shell can be several times too narrow."]}}